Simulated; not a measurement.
{"step": "Si2H6* → 2 SiH3*", "covered_by": "hfac*, 3 in the cell, or 1.7 a nm²", "abbreviations": {"hfac": "hexafluoroacetylacetonate, C5HO2F6"}, "face": "Rh(211)", "about": "Part of a network of reactions for the thermal atomic layer deposition of Rh on itself. The slab was cut from the crystal at rev-vdW-DF2's lattice (a = 3.811 Å), and is 8.4 Å thick, with its lowest 50% of atoms held. It has (111) terraces three atoms wide, between (100) steps. In rev-vdW-DF2's tests of this slab with Cl, CO and an adatom, a finer k-mesh than the energies' moved an energy of adsorption by up to 0.02 eV (1.3%), a wider cell (where the site was the same) by 0.006 eV (0.4%), and more held layers by 0.03 eV (1.7%), where the percentages are of those energies' mean size. The clean slab has no moment in rev-vdW-DF2, but r²SCAN+rVV10 has a magnetic state that is 2 meV an atom lower, which isn't used.", "method": "Plane-wave PAW DFT in our DFT code. rev-vdW-DF2 made the structures and vibrations, from starts that learned potentials proposed, and r²SCAN+rVV10, optB88-vdW and RPBE are single points on those structures. optB88-vdW is close kin to rev-vdW-DF2, so their agreement shows little. RPBE has no dispersion, so it binds large fragments too weakly, to the slab and to each other. A star marks what is adsorbed. Energies are electronic, with no zero-point energy unless they say so. PET-MAD ran with D3 dispersion. The slab is Rh120, with its lowest 60 atoms held, in a cell of 1.78 nm² by 27.5 Å, with a dipole correction. Its k-mesh is 2×2 shifted for structures and 2×2 shifted for energies, which are extrapolated from a Gaussian smearing of 0.2 eV. Each energy had a search for lower electronic states. rev-vdW-DF2's also tested for a magnet, and the other methods have spin only where it found one. In a bond or a structure the slab's atoms are marked (s) and the layer's (l), and z is from the slab's highest atom under the layer alone. Atoms count as bonded within 1.22 times the sum of their covalent radii plus 0.1 Å, and hollows of different stacking aren't told apart. Wavenumbers are with the slab held still, so by the reduced mass the stretch of a bond to one of its atoms is too low, by up to about half where that atom is much the lighter. The layer is held still too, so the stretch of a heavy atom's bond to one of its light atoms can be several times too low. The layer's copies are spectators, and whatever the equation names is added to them. Every structure has that same count, which stay whole on the slab but are arranged anew, and its energy is taken against the layer alone, as its own search arranged it, which needn't be the lowest way. What is added can squeeze the spectators into the rest of a small cell, which can cost more than on a wide face at this coverage. Only a metal atom that is added, bare or in a complex, may bond to spectators, and not if one of its ligands is their like. Any other bond to one counts as another species, and so as another step. Whether such a layer would form, or last at a process's temperature, isn't tested here. Each reactant and product is at its lowest found, in a cell of its own with the whole layer. But Si2H6* was sought by landing the free molecule, so a lower form may lie behind a barrier. A path may pass through such a form, and the values still count from the given one.", "the_layer_alone_in_rev-vdW-DF2": {"copies_by_their_bonds": {"C to 1 Rh (×2); O to 1 Rh (×2)": 3}}, "search": "The learned potential PET-MAD began 36 scans and 80 guesses with the bonds half made, and refined the lowest. DFT tried 2 of its lowest paths, and a lower one may exist. Moves between sites, of the spectators too, are taken to be faster than the step.", "known_errors": ["Against 15 barriers of small molecules on Ru, Rh, Ir and NiAl, derived from measurements (three are those of functionals that match molecular beams, one of them RPBE), the mean absolute error was 0.41 eV (46% of the mean size) in rev-vdW-DF2, 0.50 (55%) in r²SCAN+rVV10, 0.35 (39%) in optB88-vdW and 0.16 (18%) in RPBE. On average rev-vdW-DF2 put the 7 from the gas 0.56 eV (77%) too low, the 5 splittings on the surface 0.29 eV (31%) too low and the 3 recombinations 0.28 eV (22%) too high. In rev-vdW-DF2, 29 differences between them of over 0.2 eV (0.87 on average) were 58% off, and 86% had the right sign. So rev-vdW-DF2 missed our pass mark (0.2 eV and 25%, with differences under 50% off and 85% right in sign). RPBE met it. Trends between faces are barely tested. No measured case had a halogen, a precursor or a large ligand, or was on Mo or a silicide.", "That check is of clean faces. Among spectators only two values were checked, water's binding among O on Ru and CO's barrier to burning among O on Rh (with 0.44 of a layer, against the measured 0.5), and the mean absolute error was 0.18 eV (20% of the mean size) in rev-vdW-DF2, 0.33 (37%) in r²SCAN+rVV10, 0.18 (21%) in optB88-vdW and 0.27 (30%) in RPBE. These are too few for a pass.", "A lower arrangement may exist. A fragment that is no step's reactant has seldom had such a start.", "Of 161 random states and tops on covered faces, a search twice as long from another seed found one lower by over 0.1 eV for 29 (18%), by 1.12 eV at most, and only a higher one for 25. It found one for 1 of the 2 that had none.", "In 14 random cases with no spin in the narrower cells, VASP's r²SCAN+rVV10 gave the saddles' heights over their two ends within 0.008 eV of this program's on average (1.0% of their mean size), and 0.04 eV at worst."], "outcome": "On the lowest proposed path DFT couldn't converge this step's saddle, so the barrier is only an estimate, which may be too high or too low. The top is no stationary point: DFT relaxed it with its reacting coordinates held where PET-MAD's path was highest, and with springs on any other bond within the adsorbate that was about to part. ", "reaction_energy_eV": {"covered": {"rev-vdW-DF2": -4.65, "r²SCAN+rVV10": -5.28, "optB88-vdW": -4.19, "RPBE": -3.85, "range": "1.43 eV, 32% of their mean size (1.09 eV without RPBE)", "signs": "agree"}}, "in_rev-vdW-DF2": {"apart": {"Si2H6*": "it lies clear of the slab", "SiH3*": "Si to 3 Rh; H to 1 Rh (×2)"}, "at_the_top": {"bonds_to_the_slab_Å": "none, and the nearest contact is 3.29 Å", "own_bonds_Å": {"Si1–H2": 1.5, "Si1–H3": 1.49, "Si1–H4": 1.5, "Si1–Si5": 2.34, "Si5–H6": 1.49, "Si5–H7": 1.49, "Si5–H8": 1.49}, "bader_charge_e": 0.05, "bader_charges_e": {"Si1": 1.93, "H2": -0.64, "H3": -0.64, "H4": -0.64, "Si5": 1.96, "H6": -0.63, "H7": -0.65, "H8": -0.64}, "work_function_eV": {"the_layer_alone": 5.8, "with_it": 5.91}, "wavenumbers_cm-1": "24i 40 58 60 70 123 217 373 381 422 613 616 815 887 903 913 921 930 2107 2141 2149 2157 2160 2208", "to_the_nearest_spectators_Å": ["Si1–O(l) 3.31", "Si1–F(l) 3.39", "Si1–F(l) 3.70"], "structure_Å": "Si1 0.00 0.00 4.31; H2 -0.01 0.63 2.95; H3 -1.15 0.55 5.09; H4 -0.21 -1.47 4.16; Si5 2.00 0.48 5.44; H6 3.17 -0.02 4.66; H7 2.00 -0.18 6.78; H8 2.14 1.95 5.63; O(l) 1.65 -1.54 1.88; F(l) -2.42 -0.39 1.97; F(l) 1.47 3.01 2.74"}}, "notes": ["Some of the clean face's values are from a cell of another width.", "In RPBE the reactant lies above the free molecule at this structure, so barriers and rates from that state mean little there."], "doubts": ["Some of these results are doubtful; see the notes after them."], "notes_on_the_results": {"doubts": ["In rev-vdW-DF2 1 of 5 starts of Si2H6* didn't stay as they were. The lowest of those became SiH3SiH2* + H*, 2.07 eV below the given state, which may be short-lived.", "On PET-MAD 45 of 56 starts of Si2H6* broke up, so it may split where it reaches the slab, as most of those starts put it in a ready hole in the layer. Its state is only the lowest that stayed whole.", "In rev-vdW-DF2 1 of 4 starts of SiH3* didn't stay as they were. The lowest of those became SiH* + 2 H*, 0.21 eV below the given state, which may be short-lived.", "In rev-vdW-DF2 2 of 3 starts of SiH3* on the clean face didn't stay as they were. The lowest of those became SiH* + 2 H*, 1.29 eV below the given state, which may be short-lived."]}, "run_times": ["a search for a fragment's layers with the learned potential PET-MAD (218 atoms): 7,872 s on 16 vCPUs (AMD EPYC).", "anneals by molecular dynamics, and relaxations with a learned potential, and not DFT (162 atoms): 142 s on one shared H100.", "relaxations with a learned potential, and not DFT (162 atoms): 3 s on one shared H100.", "rev-vdW-DF2 relaxation of a slab in our DFT code, 5 runs (162 atoms): 321 to 824 s each on 16 vCPUs (AMD EPYC, Intel Xeon).", "rev-vdW-DF2 single point on a slab in our DFT code, with a search for lower electronic states, 3 runs (162 to 170 atoms): 86 to 798 s each on 16 vCPUs (AMD EPYC).", "a search for a fragment's poses with the learned potential PET-MAD (128 atoms): 665 s on 16 vCPUs (Intel Xeon).", "a search for a fragment's poses among spectators with the learned potential PET-MAD (170 atoms): 2,187 s on 16 vCPUs (Intel Xeon).", "a search for a step's saddles with the learned potential PET-MAD (170 atoms): 8,617 s on 16 vCPUs (AMD EPYC).", "rev-vdW-DF2 search for a saddle and its ends in our DFT code, with the learned potential PET-MAD choosing the steps (170 atoms): 3,582 s on 16 vCPUs (AMD EPYC).", "r²SCAN+rVV10 single point on a slab in our DFT code, with a search for lower electronic states, 2 runs (162 to 170 atoms): 333 to 538 s each on 16 vCPUs (AMD EPYC).", "optB88-vdW single point on a slab in our DFT code, with a search for lower electronic states, 2 runs (162 to 170 atoms): 151 to 188 s each on 16 vCPUs (AMD EPYC, Intel Xeon).", "RPBE single point on a slab in our DFT code, with a search for lower electronic states, 2 runs (162 to 170 atoms): 92 to 120 s each on 16 vCPUs (AMD EPYC).", "rev-vdW-DF2 force constants of an adsorbate by finite differences in our DFT code, 2 runs (170 atoms): 1,244 to 1,709 s each on 16 vCPUs (AMD EPYC)."]}